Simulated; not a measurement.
{"formula": "EuEr2S4", "space_group": "Pnma", "property": "band gap and magnetic moments under pressure", "method": {"name": "r²SCAN, from cells of slightly less and more volume with the shape and atoms relaxed, at 0 K", "program": "our DFT code", "known_error": "In our tests of r²SCAN on nine mostly stiff crystals without moments, the gap's dE/d ln V was on average 1.0 eV from the measured one and its dE/dP 7 meV per GPa, though a soft crystal's error per GPa can be many times that, and those tests say nothing of a magnet's slopes; none of those tests used our PAW files with 4f in the core."}, "notes": ["With 4f held in the core, the band edges are those of the other electrons, and the real crystal may have a 4f level between them.", "The remaining notes are on the crystal's structure and ground state.", "Er is calculated as trivalent, with its 4f electrons held in the core, so their moment and levels are left out. Its PAW file is pslibrary's, regenerated with an added f projector that was set by agreement with VASP.", "r²SCAN can make the volume of a compound of divalent Eu 5% too small.", "r²SCAN puts europium's filled 4f states too high, so the real gap may be much wider than r²SCAN's.", "r²SCAN can choose the wrong magnetic order, or give one to a crystal that really has none."], "caution": "The crystal's structure or ground state is in some doubt; see the notes after the results.", "values": {"gap_slope_with_pressure_meV_per_GPa": -22.9, "gap_slope_with_log_volume_eV": 1.48, "least_direct_gap_slope_with_log_volume_eV": 1.48, "log_moment_slope_with_log_volume": 0.03, "hydrostatic_bulk_modulus_GPa": 64.8}, "structure": {"cell": {"a": 11.856, "b": 3.929, "c": 14.14}, "sites": [["Eu", "4c", 0.2419, 0.25, 0.1627], ["Er", "4c", 0.0658, 0.25, 0.3891], ["Er", "4c", 0.0826, 0.25, 0.9002], ["S", "4c", 0.0883, 0.25, 0.5783], ["S", "4c", 0.2936, 0.25, 0.8246], ["S", "4c", 0.3697, 0.25, 0.529], ["S", "4c", 0.4753, 0.25, 0.2844]], "relaxed_in": "r²SCAN", "starting_structure": "a calculated one from the Materials Project"}, "ground_state": {"method": "r²SCAN", "program": "our DFT code", "energy_above_hull_meV_per_atom": 0, "band_gap_eV": 0.18, "magnetic_order_without_the_4f_moments_of_Er": "antiferromagnetic", "kind_of_order_is_decided_in_this_method": false}, "notes_on_the_results": {"notes": ["With 1% less and more volume (steps of 0.01 in ln V), and the shape and atoms relaxed, in the same magnetic order, the pressure changes by +0.66 and −0.64 GPa, which is a bulk modulus of 64.8 GPa. Each 1% of volume changes a by 0.48%, b by 0.26% and c by 0.26%.", "The r²SCAN gap changes by −14 meV when squeezed and by +15 meV when stretched, so dE/d ln V is 1.48 eV and dE/dP is −22.9 meV per GPa.", "The gap stays direct, so the least direct gap has nearly the same slope.", "The integral of the spin density's size, which is 1.02 μB per atom, changes by −0.03% when squeezed and by +0.03% when stretched, so d ln m/d ln V is 0.03.", "The remaining notes are on the crystal's structure and ground state.", "The magnetic order is undecided, since the lowest states are too close to rank with confidence."]}, "run_times": {"this_property": ["Our DFT code, r²SCAN relaxation in a fixed cell, 6 runs (28 atoms, 56 k-points, spin-polarised): from 90 s (1 step) to 3.7 min (4 steps) on 16 vCPUs, summing to 15 min.", "Our DFT code, r²SCAN single point with band energies, 3 runs (28 atoms, 56 k-points, bands at 74 k-points, spin-polarised): 2.2 to 2.7 min each on 16 vCPUs (Intel Xeon), summing to 7.3 min.", "Together these used 5.9 vCPU-hours."]}}